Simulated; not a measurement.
{"formula": "SrBi2TiO6", "space_group": "R3", "property": "electric field gradients and quadrupole couplings", "method": {"name": "r²SCAN", "program": "dft", "known_error": "In our tests on 74 crystals, 83 quadrupole couplings of various elements lay typically 10% from the measured ones, and within 25% four times in five, though small ones can be far off."}, "notes": ["The gradients are for atoms at rest. Vzz is the tensor's principal value of largest size. A coupling is the size of eQVzz/h, for the isotope's tabulated quadrupole moment Q (Stone, IAEA, INDC(NDS)-0833, 2021, and for Bi arXiv:2503.19488). A site's number counts its element's sites in the structure's order. The gradients are calculated with harder PAW data than usual, which can change the gradients at elements other than Bi by about a tenth.", "Spin–orbit coupling is left out, which can move the gradients at and beside Bi. In our tests it moved some heavy elements' by next to nothing, and Bi's in Bi₂Se₃ by over half.", "The remaining notes are on the crystal's structure and ground state.", "With spin–orbit coupling a gap in r²SCAN is usually too narrow, so it needn't be nearer the real one than the gap without."], "caution": "Some of these results are doubtful; see the notes after them.", "structure": {"cell": {"a": 5.907, "c": 14.801}, "sites": [["Sr", "3a", 0, 0, 0], ["Bi", "3a", 0, 0, 0.2251], ["Bi", "3a", 0, 0, 0.7203], ["Ti", "3a", 0, 0, 0.5098], ["O", "9b", 0.0791, 0.6718, 0.2797], ["O", "9b", 0.0882, 0.3498, 0.1209]], "relaxed_in": "r²SCAN", "starting_structure": "a calculated one from the Alexandria database"}, "values": {"sites": {"Sr": {"Vzz_1e21_V_per_m2": 7.83, "asymmetry": 0.0, "isotope": "87Sr", "quadrupole_coupling_size_MHz": 57.8, "highest_NQR_line_MHz": 9.63}, "Bi1": {"Vzz_1e21_V_per_m2": 4.93, "asymmetry": 0.0, "Vzz_axis": "along c", "isotope": "209Bi", "quadrupole_coupling_size_MHz": 50.3, "highest_NQR_line_MHz": 8.39}, "Bi2": {"Vzz_1e21_V_per_m2": -51.5, "asymmetry": 0.0, "Vzz_axis": "along c", "isotope": "209Bi", "quadrupole_coupling_size_MHz": 525, "highest_NQR_line_MHz": 87.6}, "Ti": {"Vzz_1e21_V_per_m2": 2.97, "asymmetry": 0.0, "isotope": "49Ti", "quadrupole_coupling_size_MHz": 17.7, "highest_NQR_line_MHz": 3.8}, "O1": {"Vzz_1e21_V_per_m2": 5.79, "asymmetry": 0.63, "isotope": "17O", "quadrupole_coupling_size_MHz": 3.58, "highest_NQR_line_MHz": 1.01}, "O2": {"Vzz_1e21_V_per_m2": 2.13, "asymmetry": 0.87, "isotope": "17O", "quadrupole_coupling_size_MHz": 1.32, "highest_NQR_line_MHz": 0.357}}}, "ground_state": {"method": "r²SCAN", "program": "dft", "energy_above_hull_meV_per_atom": 130, "magnetic_order": "none"}, "notes_on_the_results": {"notes": ["By Löwdin's projections, Bi1's p orbital along the axis of Vzz holds 0.52 electrons, and the two across it 0.53 each on average; Bi2's p orbital along the axis of Vzz holds 0.65 electrons, and the two across it 0.52 each on average. These counts move charge from anions to cations, so they compare only between sites with like neighbours, and to about 0.03 electron. In our tests an imbalance of under 0.2 electron followed the gradient poorly.", "Where the asymmetry is near 1, Vzz's sign and axis say little.", "The remaining notes are on the crystal's structure and ground state.", "Without spin–orbit coupling, a wide gap in r²SCAN of an oxide of Bi is typically within about 10% of the measured edge of absorption."]}, "run_times": {"this_property": ["r²SCAN single point with electric field gradients (10 atoms, 320 k-points, 800 eV cutoff): 37 s on 4 vCPUs (AMD EPYC).", "r²SCAN single point (10 atoms, 320 k-points): 21 s on 4 vCPUs (AMD EPYC).", "Together these used 3.9 vCPU-minutes."]}}